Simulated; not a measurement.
{"formula": "Mn5Si3", "space_group": "I4mm", "property": "relaxed structure and formation energy", "method": {"name": "r²SCAN", "program": "dft", "known_error": "On magnetic metals in our tests, it missed measured formation enthalpies by 0.08 eV per atom and volumes by 2% on average. Its competing phases and elements may have used any of our builds. Put on one zero, their energies agreed within 0.13 meV per atom in nine of ten, but about one magnetic run in fifty ended in another state."}, "notes": ["A learned potential took the relaxation's first steps, and DFT finished it. No distortion of lower symmetry was looked for, except any that an order of spins or orbitals brings, so the crystal may be unstable against one.", "The hull is built from a list of measured and predicted phases of these elements, in the same method. Most of those were relaxed by a learned potential and then loosely by DFT, which in a few left the potential's cell as it was.", "In our tests the cohesive energies of 22 transition metals missed by 0.4 eV per atom on average, and a compound carries its elements' errors in proportion.", "The states at the Fermi level are averaged over about 0.1 eV.", "A label such as Mn1 counts that element's sites, in the structure's order.", "The formation energy is relative to antiferromagnetic δ-Mn (lower in r²SCAN than its usual form) and diamond Si.", "r²SCAN can give a metal moments that are too large, or that the real one lacks, and can choose the wrong order."], "caution": "Some of these results are doubtful; see the notes after them.", "values": {"formation_energy_eV_per_atom": -0.24, "energy_above_hull_meV_per_atom": 139, "cohesive_energy_eV_per_atom": 4.01, "band_gap_eV": 0.0, "states_at_fermi_level_per_eV_per_atom": 0.61, "unenhanced_sommerfeld_coefficient_mJ_per_K2_per_mol_of_atoms": 1.45, "density_g_per_cm3": 6.21, "volume_Å3_per_atom": 12.0, "magnetic_order": "antiferromagnetic", "kind_of_order_is_decided_in_this_method": false, "net_moment_μB_per_formula_unit": 0.0, "dimensions_of_bonding": 3, "is_polar": true, "nearest_neighbours_Å": {"Mn–Mn": 2.5, "Mn–Si": 2.54}, "neighbours": {"Mn1": "8 Mn (4 at 2.50 and 4 at 2.62 Å) and 4 Si at 2.59 Å [cuboctahedron]", "Mn2": "6 Mn (1 at 2.50, 2 at 2.55 and 3 at 2.62 Å) and 6 Si at 2.54 to 2.58 Å [cuboctahedron]", "Si1": "8 Mn (4 at 2.56 and 4 at 2.57 Å) and 4 Si at 2.59 Å [cuboctahedron]", "Si2": "10 Mn (4 at 2.54, 4 at 2.58 and 2 at 2.59 Å) and 2 Si at 2.59 Å [cuboctahedron]"}, "lowest_mixture_of_other_formulas": [{"formula": "Mn6Si5", "space_group": "Ibam", "share_of_atoms": 0.611, "formation_energy_eV_per_atom": -0.341, "structure_is_by_analogy": true}, {"formula": "Mn3Si", "space_group": "I4/mmm", "share_of_atoms": 0.389, "formation_energy_eV_per_atom": -0.283, "structure_is_from": "our own calculations"}], "energy_above_that_mixture_meV_per_atom": 79}, "measured": ["Measured on Mn5Si3 (P63/mcm): band gap 0 eV (metallic, no gap).", "Measured on Mn5Si3 (hexagonal, P63/mcm): density 6.02 g/cm³ (theoretical density).", "Measured on Mn5Si3 (P63/mcm): density 6.02 g/cm³ (X-ray).", "Measured on Mn5Si3 (D88, P63/mcm): formation enthalpy -48 kcal/mol (298 K).", "Measured on Mn5Si3 (D88, P63/mcm): formation enthalpy -48 kcal/mol, or -0.26 eV/atom (298 K).", "Measured on Mn5Si3 (P63/mcm): volume 12.38 Å³/atom (diffraction).", "Measured on Mn5Si3 (P63/mcm): volume 12.44 Å³/atom (diffraction)."], "structure": {"cell": {"a": 5.178, "c": 7.163}, "sites": [["Mn", "2a", 0, 0, 0], ["Mn", "8c", 0.2466, 0.2466, 0.2654], ["Si", "2a", 0, 0, 0.5201], ["Si", "4b", 0, 0.5, 0.0201]], "relaxed_in": "r²SCAN", "before_relaxation": {"source": "a calculated one from the Alexandria database", "space_group": "Im-3m", "cell": {"a": 5.615}, "sites": [["Mn", "2a", 0, 0, 0], ["Mn", "8c", 0.25, 0.25, 0.25], ["Si", "6b", 0, 0.5, 0.5]]}}, "notes_on_the_results": {"notes": ["The crystal's relaxation began in space group Im-3m with 8 atoms in the primitive cell, and didn't keep that symmetry.", "The crystal lies 139 meV per atom above another structure of this formula, a measured one (COD 9016260) in space group P6_3/mcm. That structure has a formation energy of −0.378 eV per atom and 12.6 Å³ per atom, and is listed with 16 atoms in its primitive cell. On its own mesh of k-points, that structure's gap is zero in r²SCAN.", "The magnetic order is undecided, since the lowest states are too close to rank with confidence."]}, "run_times": {"relaxation_and_ground_state": ["The learned potential PET-OMat, first guess at the structure, which DFT may not use (8 atoms): 9 s on 4 vCPUs (AMD EPYC).", "r²SCAN single point, 23 runs: from 6 s (8 atoms, 5×5×5 k-mesh, spin-polarised) to 27 s (16 atoms, 256 k-points, spin-polarised, light settings) on 4 vCPUs (AMD EPYC), summing to 4.4 min.", "r²SCAN single point, 7 runs (spin-polarised): from 9 s (16 atoms, 256 k-points, light settings) to 16 s (16 atoms, 490 k-points) on 16 vCPUs, summing to 90 s.", "r²SCAN relaxation, 2 runs (8 atoms, 8×8×8 k-mesh, spin-polarised, 5 steps): 10 to 13 s each on 4 vCPUs (AMD EPYC).", "r²SCAN relaxation, 8 runs (spin-polarised): from 10 s (8 atoms, 8×8×8 k-mesh, 2 steps) to 37 s (16 atoms, 256 k-points, 15 steps) on 16 vCPUs (AMD EPYC), summing to 2.4 min.", "r²SCAN single point with band energies (16 atoms, 490 k-points, bands at 138 k-points, spin-polarised): 38 s on 16 vCPUs (AMD EPYC).", "Together these used 92 vCPU-minutes."]}}